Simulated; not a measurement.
{"formula": "BiThNSe2", "space_group": "P4/nmm", "property": "relaxed structure and formation energy", "method": {"name": "r²SCAN+rVV10", "program": "our DFT code", "known_error": "On layered crystals in our tests, it missed measured formation enthalpies by 0.08 eV per atom and volumes by 1.9% on average. Its competing phases and elements may have used any of our builds. Put on one zero, their energies agreed within 0.13 meV per atom in nine of ten, but about one magnetic run in fifty ended in another state."}, "notes": ["A learned potential took the relaxation's first steps, and DFT finished it. No distortion of lower symmetry was looked for, except any that an order of spins or orbitals brings, so the crystal may be unstable against one.", "The hull is built from a list of measured and predicted phases of these elements, in the same method. Most of those were relaxed by a learned potential and then loosely by DFT, which in a few left the potential's cell as it was.", "In our tests the cohesive energies of Th to Cm missed by up to 1 eV per atom.", "Without spin–orbit coupling, which lowers free atoms of Tl, Pb, Bi and Po, the cohesive energy is too high.", "A label such as Se1 counts that element's sites, in the structure's order.", "Our list of phases has no other structure of this formula, so none was compared.", "Thorium has no stable isotope, so this crystal is radioactive.", "Without spin–orbit coupling, the gap in r²SCAN+rVV10 of a compound of Pb, Bi or Po can be far wider than the real one, as it is in PbTe and Bi₂Te₃.", "With spin–orbit coupling a gap in r²SCAN+rVV10 is usually too narrow, so it needn't be nearer the real one than the gap without."], "caution": "Some of these results are doubtful; see the notes after them.", "values": {"formation_energy_eV_per_atom": -1.325, "energy_above_hull_meV_per_atom": 13, "cohesive_energy_eV_per_atom": 5.14, "band_gap_eV": 0.43, "gap_is_direct": false, "least_direct_gap_eV": 0.88, "density_g_per_cm3": 8.22, "volume_Å3_per_atom": 24.77, "magnetic_order": "none", "formation_energy_with_spin_orbit_eV_per_atom": -1.279, "band_gap_with_spin_orbit_eV": 0.0, "states_at_fermi_level_with_spin_orbit_per_eV_per_atom": 0.03, "dimensions_of_bonding": 2, "is_polar": false, "nearest_neighbours_Å": {"Th–N": 2.35, "Bi–Se": 2.64}, "neighbours": {"Bi": "6 Se (1 at 2.64, 4 at 2.94 and 1 at 3.45 Å)", "Th": "4 N at 2.35 Å and 4 Se at 3.32 Å [1 more Se at 3.92 Å]", "N": "4 Th at 2.35 Å", "Se1": "1 Bi at 2.64 Å and 4 Th at 3.32 Å", "Se2": "5 Bi (4 at 2.94 and 1 at 3.45 Å)"}, "shortest_distances_of_other_pairs_Å": {"Th–Th": 3.7}, "lowest_mixture_of_other_formulas": [{"formula": "Bi2Se3", "space_group": "R-3m", "share_of_atoms": 0.5, "formation_energy_eV_per_atom": -0.439, "structure_is_from": "the Materials Project"}, {"formula": "Th2N2Se", "space_group": "P-3m1", "share_of_atoms": 0.5, "formation_energy_eV_per_atom": -2.238, "structure_is_from": "the Materials Project"}], "energy_above_that_mixture_meV_per_atom": 13}, "structure": {"origin_choice": 2, "cell": {"a": 4.099, "c": 14.743}, "sites": [["Bi", "2c", 0.25, 0.25, 0.367], ["Th", "2c", 0.25, 0.25, 0.9218], ["N", "2a", 0.75, 0.25, 0], ["Se", "2c", 0.25, 0.25, 0.1879], ["Se", "2c", 0.25, 0.25, 0.6012]], "relaxed_in": "r²SCAN+rVV10", "before_relaxation": {"source": "a calculated one from the Alexandria database", "space_group": "P4/nmm", "origin_choice": 2, "cell": {"a": 4.122, "c": 15.033}, "sites": [["Bi", "2c", 0.25, 0.25, 0.3645], ["Th", "2c", 0.25, 0.25, 0.9233], ["N", "2a", 0.75, 0.25, 0], ["Se", "2c", 0.25, 0.25, 0.186], ["Se", "2c", 0.25, 0.25, 0.5984]]}}, "notes_on_the_results": {"notes": ["The values with spin–orbit coupling rest on a further run, with no atom moved. All the others leave it out. In our tests on ThN and ThTe, the coupling raised the formation energy by 0.01 eV per atom in our DFT code, but by 0.06 and 0.03 in VASP. The states at the Fermi level that it has with the coupling are averaged over about 0.1 eV.", "With a gap as narrow as this crystal's, r²SCAN+rVV10 can put the wrong valley lowest, as it does in Ge.", "Through its 6 Se, Bi shares edges with 8 Bi, and corners with 4 Bi (Bi–Se–Bi 162°) and 4 Th. Through its 4 N and 4 Se, Th shares faces with 4 Th, edges with 4 Th, and corners with 4 Bi and 4 Th.", "The strongest bonds, judged by their lengths, form layers, and the shortest contact between those is Bi–Se at 3.45 Å.", "The formation energy is relative to rhombohedral Bi, fcc Th, N₂ molecules and trigonal Se.", "No moments survive from a start with parallel spins.", "The band gap is indirect, from Γ to a point near k = (0.47, 0, 0). The least direct gap lies at a point near k = (0.47, 0, 0.02). Here k is in the reciprocal axes of the conventional cell.", "With spin–orbit coupling it has no gap, as the valence and conduction bands overlap by at least 0.11 eV."]}, "run_times": {"relaxation_and_ground_state": ["The learned potential PET-MAD, first guess at the structure, which DFT may not use (10 atoms): 12 s on 4 vCPUs (AMD EPYC).", "Our DFT code, r²SCAN+rVV10 single point, 3 runs (10 atoms): from 11 s (32 k-points, spin-polarised) to 34 s (256 k-points) on 4 vCPUs (Intel Xeon), summing to 56 s.", "Our DFT code, r²SCAN+rVV10 relaxation (10 atoms, 72 k-points, 8 steps): 34 s on 4 vCPUs (Intel Xeon).", "Our DFT code, r²SCAN+rVV10 relaxation (10 atoms, 243 k-points, 2 steps): 11 s on 16 vCPUs (Intel Xeon).", "Our DFT code, r²SCAN+rVV10 single point with band energies (10 atoms, 128 k-points, bands at 79 k-points): 14 s on 16 vCPUs (Intel Xeon).", "Our DFT code, r²SCAN+rVV10 single point with band energies, 5 runs (10 atoms, 128 k-points): from 16 s to 28 s (both of those: bands at 10 k-points) on 4 vCPUs (Intel Xeon), summing to 1.7 min.", "Our DFT code, r²SCAN+rVV10+SOC single point with band energies (10 atoms, 50 k-points, bands at 11 k-points): 12 s on 16 vCPUs (Intel Xeon).", "Our DFT code, r²SCAN+rVV10+SOC single point with density of states (10 atoms, 98 k-points, 784-point k-mesh for the density of states): 2.6 min on 16 vCPUs (Intel Xeon).", "Together these used 66 vCPU-minutes."]}}